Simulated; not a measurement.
{"formula": "Cr2O3", "space_group": "R-3c", "property": "the elastic constants, and the bulk, shear and Young's moduli", "method": {"name": "small strains, starting from the crystal as relaxed in revPBE+D3", "program": "our DFT code", "run_in": "revPBE+D3", "as_run": ["Our DFT code strained the relaxed crystal, in revPBE+D3."], "in_general": "The cell is strained slightly along each independent direction, its atoms are relaxed, and the elastic constants are read from the stresses, in the ground state's own method and magnetic order. The moduli are Hill's means for a dense polycrystal at 0 K. They say how a perfect crystal gives at first, and nothing of when it yields or breaks. Our DFT code, VASP or ABINIT gives the forces and stresses, and our own scripts fit the constants to them. Outside our DFT code they also relax the atoms, and they correct VASP's stress for its cutoff."}, "notes": ["Our DFT code strained the relaxed crystal, in revPBE+D3."], "values": {"bulk_modulus_in_GPa": 210, "shear_modulus_in_GPa": 99, "Young's_modulus_in_GPa": 258}, "structure": {"cell": {"a": 4.917, "c": 13.74}, "sites": [["Cr", "12c", 0, 0, 0.1547], ["O", "18e", 0.3126, 0, 0.25]], "relaxed_in": "revPBE+D3", "starting_structure": "a measured one from the Crystallography Open Database"}, "notes_on_the_results": {"notes": ["Elastic constants in GPa (atoms relaxed under strains of about 1%, x along a and y in the plane of a and b): C₁₁ = 309, C₁₂ = 131, C₁₃ = 173, C₃₃ = 326, C₄₄ = 144, C₁₄ = −29.5.", "A polycrystal, by Hill's mean: bulk modulus 210 GPa, shear modulus 99.4 GPa, Young's modulus 258 GPa, Poisson's ratio 0.30."]}, "run_times": {"this_calculation": ["Our DFT code, revPBE+D3 relaxation in a fixed cell for the elastic constants, 4 runs (10 atoms, 6×6×6 k-mesh, spin-polarised): from 21 s to 60 s (both of those: 5 steps) on 16 vCPUs (Intel Xeon), summing to 2.8 min.", "Our DFT code, revPBE+D3 relaxation in a fixed cell for the elastic constants (10 atoms, 6×6×6 k-mesh, spin-polarised, 1 step): 37 s on 4 vCPUs (Intel Xeon).", "Together these used 47 vCPU-minutes."]}}